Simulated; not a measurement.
{"formula": "Ba2BiSbO6", "space_group": "R-3", "property": "point defect", "of": {"defect": "Bi on Ba's site"}, "method": {"name": "HSE06 supercell at one k-point, with the atoms held where r²SCAN left them after a search in PBEsol, and corrected for its size", "program": "VASP 6.6.1, with our DFT code for the band gap and the permittivities, and pydefect 0.10.1 for the correction"}, "notes": ["Charges from +3 to +1 were calculated, in a supercell of 60 atoms whose images lie 10.4 Å apart. There, at one mean-value k-point, away from Γ, VASP relaxed ten defect structures with PBEsol, and then, with r²SCAN, the best at each charge that the defect held. A relaxation stops, often at its first step in the second functional, once it is predicted to gain under 4 meV more in the first or 8 meV in the second, and that gain is counted. One that runs out of steps may have up to 50 meV left. The size correction (after Kumagai and Oba) uses a static permittivity of 29 to 35 by axis.", "Only the nearest neighbours are listed, so longer bonds may be left out.", "In such a compound of Bi, HSE06's gap may be too wide as well as too narrow, and the levels' depths err with it.", "The remaining notes are on the crystal's structure and ground state.", "With spin–orbit coupling a gap in r²SCAN is usually too narrow, so it needn't be nearer the real one than the gap without."], "caution": "Some of these results are doubtful; see the notes after them.", "values": {"host_band_gap_eV": 2.87, "stable_charges": [1, 0], "further_charges_may_be_stable": true, "transition_levels": [{"charges": "+1/0", "above_valence_band_eV": null, "below_conduction_band_eV": null}]}, "structure": {"cell": {"a": 6.08, "c": 14.73}, "sites": [["Ba", "6c", 0, 0, 0.251], ["Bi", "3a", 0, 0, 0], ["Sb", "3b", 0, 0, 0.5], ["O", "18f", 0.027, 0.4679, 0.2448]], "relaxed_in": "r²SCAN", "starting_structure": "a measured one from the Crystallography Open Database"}, "ground_state": {"method": "r²SCAN", "program": "our DFT code", "energy_above_hull_meV_per_atom": 0, "magnetic_order": "none"}, "notes_on_the_results": {"notes": ["VASP then ran HSE06 on two of the defect's structures and on the perfect cell, with the atoms held. Those are the states that were stable in r²SCAN or might become so, and the hybrid hasn't tested any other charge. The valence-band top is the perfect cell's highest level, moved by r²SCAN's step from its k-point to the true top, and the gap of 2.9 eV is HSE06's by our DFT code. These values leave out spin–orbit coupling, which narrows the ground state's gap by 0.27 eV.", "As the Fermi level rises through the gap, the defect's charge goes from +1 to 0. (+1/0) isn't settled: at a charge of 0, the study in r²SCAN, with self-interaction taken out, traps its electron, and the hybrid binds it less than that study does, and by under 0.6 eV if at all, on a structure from that study. It isn't known whether the defect can turn negative.", "Counting from the valence-band top, the study from r²SCAN's energies, in the same gap, has (+1/0) at 1.96 eV. That study's energy at a charge of 0 isn't plain r²SCAN's, whose self-interaction tends to spread a carrier. The trapped electron's energy is taken from its orbital, as calculated in the same structure without that carrier.", "At a charge of +1, it has 9 O at 2.32 to 3.44 Å, where Ba had 12 O at 2.77 to 3.32 Å (of which 3 O are now 3.62 to 3.66 Å away), and lies 0.5 Å off the site.", "With self-interaction taken out, the study in r²SCAN traps an electron 0.91 eV from the conduction-band bottom, at a charge of 0. Methods can differ by half an eV or more on such a carrier, even on one structure.", "These further numbers aren't settled. A state at a charge of 0 isn't counted, since a carrier is bound less than in r²SCAN with its self-interaction taken out. If it is counted, then by HSE06's own states, at +1 and 0, (+1/0) lies 0.52 eV below the conduction-band bottom.", "No starting structure put a second electron into the first one's distortion, so a state with two may lie lower than any here, which would deepen its level or add one.", "The remaining notes are on the crystal's structure and ground state.", "Without spin–orbit coupling, a wide gap in r²SCAN of an oxide of Bi is typically within about 10% of the measured edge of absorption."], "on_the_method": {"known_error": "This sort of defect wasn't checked systematically, but donors' levels deeper than 0.1 eV were 0.3 eV from measured ones on average, and anion vacancies' 0.5 eV."}}, "run_times": {"this_property": ["Our DFT code, r²SCAN single point (10 atoms, 4×4×4 k-mesh): 6 s on 4 vCPUs (AMD EPYC).", "Our DFT code, HSE06 single point with band energies (10 atoms, 4×4×4 k-mesh, bands at 2 k-points): 34 s on 16 vCPUs (AMD EPYC).", "Our DFT code, r²SCAN single point with band energies (10 atoms, 5×5×5 k-mesh, bands at 4 k-points): 9 s on 4 vCPUs (AMD EPYC).", "Our DFT code, r²SCAN DFPT Γ-point phonons, permittivity and Born charges with their ground state (10 atoms, 4×4×4 k-mesh, further k-points of its own for the field's response): 26 s on 16 vCPUs (AMD EPYC).", "pydefect, finite-size charge corrections, 18 runs: 2 to 3 s each on 4 vCPUs (AMD EPYC), summing to 41 s.", "Its runs, timed or not, include those on the perfect crystal, and the semilocal search for the defect's structures."]}}